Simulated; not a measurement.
{"formula": "C24H20BRb", "space_group": "I-42m", "property": "Seebeck coefficient against doping and temperature", "of": {"carriers": "holes"}, "method": {"name": "Boltzmann equation at a constant relaxation time, on r²SCAN's bands with spin–orbit coupling and without rVV10", "program": "The DFT code and BoltzTraP2 26.3.1", "known_error": "In our only tests with gaps over 1 eV in r²SCAN, on three oxides and TiCoSb, whose gaps reach 2.2 eV, it fell short of all 14 measured coefficients, typically by a third."}, "notes": ["BoltzTraP2 interpolated the bands from 24 k-points that symmetry leaves distinct, and misses further points near the edges by about 2 meV.", "Each mass is that of one parabolic band with as many holes and the same conductivity or Seebeck coefficient.", "The values without an axis are for grains of all orientations side by side.", "While one sign of carrier conducts, the coefficient depends on how the relaxation time changes with energy, and not on its length. The second set of values has scattering in proportion to the density of states, which in doped crystals missed measurements by more, nearly always falling short, and sometimes had the wrong sign.", "Doping only moves the Fermi level in the static crystal's bands, which is crude at 10²¹ per cm³. Phonon drag and polarons are left out, and whether the crystal can be so doped or so heated isn't calculated.", "The remaining notes are on the crystal's structure and ground state.", "The gap in r²SCAN+rVV10 is typically 20 to 30% too narrow, by our tests."], "caution": "Some of these results are doubtful; see the notes after them.", "structure": {"cell": {"a": 11.008, "c": 7.984}, "sites": [["Rb", "2a", 0, 0, 0], ["B", "2b", 0, 0, 0.5], ["C", "8i", 0.0824, 0.0824, 0.3729], ["C", "8i", 0.2096, 0.2096, 0.1164], ["C", "16j", 0.0395, 0.1926, 0.3065], ["C", "16j", 0.1014, 0.2554, 0.1812], ["H", "8i", 0.2571, 0.2571, 0.0168], ["H", "16j", 0.0459, 0.2292, 0.6482], ["H", "16j", 0.0644, 0.3398, 0.1328]], "relaxed_in": "r²SCAN+rVV10", "starting_structure": "a measured one from the Crystallography Open Database"}, "values": {"net_doping_per_cm3": [1e+18, 1e+19, 1e+20, 1e+21], "seebeck_coefficient_microvolt_per_K": {"300 K": [806, 607, 408, 204], "600 K": [813, 614, 415, 210], "900 K": [820, 622, 423, 219]}, "seebeck_coefficient_with_scattering_by_density_of_states_microvolt_per_K": {"300 K": [852, 654, 455, 253], "600 K": [867, 669, 470, 267], "900 K": [870, 671, 472, 269]}, "seebeck_coefficient_by_axis_microvolt_per_K": {"a": {"300 K": [807, 609, 410, 204], "600 K": [814, 616, 417, 212], "900 K": [824, 625, 426, 223]}, "c": {"300 K": [803, 604, 406, 204], "600 K": [810, 612, 413, 207], "900 K": [814, 615, 416, 212]}}, "conductivity_over_relaxation_time_1e18_per_ohm_m_s": {"300 K": [0.0015, 0.015, 0.15, 1.5], "600 K": [0.0012, 0.012, 0.12, 1.2], "900 K": [0.001, 0.01, 0.1, 0.95]}, "conductivity_over_relaxation_time_by_axis_1e18_per_ohm_m_s": {"a": {"300 K": [0.0014, 0.014, 0.14, 1.4], "600 K": [0.0011, 0.011, 0.11, 1.1], "900 K": [0.00093, 0.0093, 0.092, 0.88]}, "c": {"300 K": [0.0018, 0.018, 0.18, 1.8], "600 K": [0.0014, 0.014, 0.14, 1.4], "900 K": [0.0012, 0.012, 0.12, 1.1]}}, "fermi_level_below_the_valence_band_top_eV": {"300 K": [-0.2, -0.14, -0.08, -0.02], "600 K": [-0.43, -0.31, -0.19, -0.06], "900 K": [-0.66, -0.48, -0.3, -0.11]}, "conductivity_mass_in_electron_masses": {"300 K": [18, 18, 18, 19], "600 K": [23, 23, 23, 24], "900 K": [28, 28, 28, 30]}, "seebeck_mass_in_electron_masses": {"300 K": [11, 11, 11, 9.9], "600 K": [5.9, 5.9, 5.9, 5.2], "900 K": [4.2, 4.2, 4.1, 3.8]}, "highest_power_factor_over_relaxation_time_1e10_W_per_m_K2_s": {"300 K": 6.2, "600 K": 5.1, "900 K": 4.6}, "doping_at_that_power_factor_per_cm3": {"300 K": 1e+21, "600 K": 1e+21, "900 K": 1e+21}, "seebeck_coefficient_at_that_power_factor_microvolt_per_K": {"300 K": 204, "600 K": 210, "900 K": 219}, "gap_of_these_bands_eV": 4.01}, "ground_state": {"method": "r²SCAN+rVV10", "program": "dft", "energy_above_hull_meV_per_atom": 133, "magnetic_order": "none"}, "notes_on_the_results": {"notes": ["The holes are so heavy that they may hop rather than move in bands, which the calculation assumes.", "The bands have a gap of 4.01 eV, against a gap of 4.01 eV without spin–orbit coupling.", "Within 0.3 eV of their top, the valence bands have maxima at the zone-boundary point k = (0.5, 0, 0.5) (one valley), at the zone-boundary point k = (1, 0, 0) (one valley, 0.01 eV lower) and at a point near k = (0, 0, 0.17) (2 valleys, in one spin–orbit branch, 0.14 eV lower). Here k is in the reciprocal axes of the conventional cell. Valleys with a barrier of under 15 meV between them count as one. Where the coupling parts the spins, a valley that is named for a point may lie beside it.", "The highest power factor is sought among the dopings of 10¹⁷ to 10²¹ per cm³ that give the coefficient the carriers' own sign, and leave the Fermi level within 0.5 eV of the gap. At 300, 600 and 900 K it is still rising at one of those limits."]}, "run_times": {"this_property": ["r²SCAN single point (46 atoms, 3×3×3 k-mesh): 15 s on 4 vCPUs (AMD EPYC).", "r²SCAN single point (46 atoms, 96 k-points): 13 s on 16 vCPUs (AMD EPYC).", "r²SCAN single point with band energies, 2 runs (46 atoms, 3×3×3 k-mesh): 12 s (bands at 32 k-points) and 20 s (bands at 42 k-points) on 16 vCPUs (AMD EPYC).", "r²SCAN+SOC single point with band energies, 2 runs (46 atoms, 3×3×3 k-mesh): 31 s (bands at 17 k-points) and 72 s (bands at 43 k-points) on 16 vCPUs.", "BoltzTraP2, band interpolation and Boltzmann transport (46 atoms, 36 bands, 24 irreducible k-points): 4 s on 4 vCPUs (Intel Xeon).", "BoltzTraP2, band interpolation and search for valleys (46 atoms, 36 bands, 24 irreducible k-points): 2 s on 4 vCPUs (Intel Xeon).", "Together these used 41 vCPU-minutes."]}}